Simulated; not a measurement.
{"material": "amorphous InGaZnO₄", "defect": "Co in place of Ga", "method": "These results are calculated by density functional theory, in the hybrid HSE06 unless a key names another functional. The film is modelled by 6 periodic cells, with no surface, which were chosen from 8 for a low energy and a wide gap. First the learned potential PET-MAD-S 1.6 quenched them from the melt at about 60 K/ps, with springs to keep hot anions from pairing. r²SCAN then aged each by keeping whichever of over 100 local disturbances lowered it, and r²SCAN+rVV10 relaxed it to zero stress. Plain r²SCAN then relaxed its atoms once more. Each site is a random Ga atom of a cell. The film only relaxes about the defect, and isn't melted or annealed with it, so an impurity that was there during growth may be bonded otherwise. Our plane-wave PAW DFT code relaxed each charge at fixed volume and spin, first in r²SCAN (500 eV) from distorted starts and from the neighbouring charges' structures, and then in HSE06 (450 eV) from the best of those, at the k-point (¼, ¼, ¼), with Γ too for the band edges. Spin–orbit coupling and zero-point motion are left out. Charged cells have Kumagai and Oba's correction, and vertical levels that of Gake et al., both in our own code, with the film's dielectric constants from perturbation theory in r²SCAN, at Γ in one to three of its cells.", "known_error": "In our tests, mostly on vacancies, H and main-group guests in oxides and nitrides, a site's thermodynamic level in HSE06 moved by 0.05 eV in VASP at the same structures (root mean square), by 0.2 in a cell four times as large, and by 0.2 with 60% more starts, which moved a mean of six sites by 0.1. Most hardly moved, and a few by 1 eV or more. Those starts moved HSE06's vertical levels by 0.4 eV, and formation energies in both HSE06 and r²SCAN by 0.2, apart from two sites in Si₃N₄. Where we compared them, HSE06's gaps of such cells lay from about 1.5 eV under measured ones (SiO₂ and AlN) to about 1 over (Nb₂O₅), so whether a level near an edge is in a real film's gap isn't settled.", "check_against_measurements": "In HSE06, eleven vertical levels in amorphous oxides were 0.9 eV from measured absorption, photoemission and detrapping energies (root mean square), which misses our bar of 0.6, though an absorption also has the attraction that these leave out. The error in a change was 1.2 eV, against 2.1 for predicting none. HSE06's thermodynamic levels in two silicate glasses failed against redox potentials in melts: under 80% of pairs were in order, and changes were worse than predicting none. A melt compensates each charge and these cells don't, and the errors follow the defect's charge, by about 1 eV for each unit.", "definitions": "A level is the Fermi level at which two relaxed charges are equal in energy, whatever barrier lies between them. A vertical level keeps the atoms of its first charge, and has no attraction between electron and hole. Each method's edges are its own highest filled and lowest empty levels of the same cell with nothing added. They can be tail states, and they and the film's own traps can lie on the miscoordinated atoms that a fast quench leaves. U is the level at which a charge gains an electron less that at which it loses one. It is given only at sites where every carrier is on or beside the defect, and the spin on the Co changes in both steps with no bond between anions made or broken, so its mean needn't be the difference of the mean levels. A carrier counts as spread if under about half of it lies in a sphere of 15 atoms' volume. So small a cell can't hold a shallow, hydrogen-like state. A state with no unpaired electron is spin-restricted. Each method has its own state of each charge, which is the lowest that it found, except that one with a spread carrier has to be 0.7 eV lower to count, and one with a carrier trapped elsewhere 0.5 eV. Charges that weren't tried can be lower, as the film itself can trap further carriers. A bond is any contact within 0.45 Å of the covalent radii's sum that no third atom bridges at over 80°. Formation energies have the Fermi level at the method's own valence edge, and exchange atoms with fcc Co and α-Ga. They leave out what the glass itself gained, where undoing the defect shows a gain. If the Co held all the change, its formal valence would be the charge plus 3. An atom's spin or share is that in its Voronoi cell.", "charges_tried": ["+1", "0", "−1", "−2"], "site": "3 of 6", "place_angstrom": [6.94, 7.1, 3.56], "bonds_of_the_Ga_that_was_there_in_r2scan": "O at 1.83, O at 1.84, O at 1.85, O at 1.86 Å", "the_host_cells_atoms_by_number_of_bonds_in_r2scan": {"Ga": {"4": 9, "5": 6}, "In": {"5": 5, "6": 10}, "O": {"3": 24, "4": 36}, "Zn": {"4": 10, "5": 5}}, "structure_before_relaxing_made_from_the_r2scan_host": {"lattice_angstrom": [[11.193, -0.262, -0.136], [-0.263, 10.803, -0.078], [-0.131, -0.079, 10.673]], "positions_angstrom": {"Ga1": [0.13, 7.38, 0.63], "Ga2": [2.57, 9.74, 6.59], "Ga3": [3.86, 1.04, 4.49], "Ga4": [5.54, 6.13, 0.78], "Ga5": [6.96, 1.76, 7.5], "Ga6": [9.32, 9.32, 11.38], "Ga7": [7.17, 3.53, 2.09], "Ga8": [4.3, 9.15, 3.38], "Ga9": [9.48, 0.46, 6.67], "Ga10": [1.56, 3.1, 3.45], "Ga11": [9.74, 8.74, 3.86], "Ga12": [3.21, 8.13, 0.65], "Ga13": [5.36, 2.3, 10.32], "Ga14": [8.97, 8.47, 6.85], "In15": [2.09, 1.77, 6.79], "In16": [7.76, 2.2, 4.61], "In17": [4.68, 3.79, 7.03], "In18": [1.55, 6.71, 3.29], "In19": [4.29, 6.9, 5.77], "In20": [10.52, 3.91, 1.05], "In21": [4.56, 4.21, 3.6], "In22": [0.8, 10.43, 9.0], "In23": [10.08, 5.67, 8.34], "In24": [3.47, 1.12, 1.37], "In25": [7.38, 5.16, 6.05], "In26": [1.71, 4.87, 6.41], "In27": [4.36, 10.01, 8.98], "In28": [6.05, 9.75, 5.97], "In29": [10.47, 2.58, 8.89], "O30": [6.67, 5.79, 10.16], "O31": [5.87, 8.57, 9.52], "O32": [6.16, 5.68, 4.44], "O33": [0.9, 1.2, 2.87], "O34": [2.98, 0.22, 8.07], "O35": [9.38, 7.53, 10.98], "O36": [10.04, 7.03, 6.79], "O37": [8.85, 4.21, 4.88], "O38": [2.71, 8.86, 9.72], "O39": [5.22, -0.16, 4.45], "O40": [5.42, 5.82, 7.2], "O41": [2.51, 4.77, 2.8], "O42": [8.6, 4.72, 1.95], "O43": [3.66, 4.84, 5.39], "O44": [9.15, 9.92, 8.02], "O45": [8.77, 7.16, 3.83], "O46": [5.62, 4.69, 1.85], "O47": [3.22, 7.77, 4.12], "O48": [0.42, 6.83, 9.6], "O49": [-0.2, 3.56, 3.12], "O50": [3.35, 2.34, 3.22], "O51": [8.77, 1.85, 7.92], "O52": [-0.13, 6.12, 1.99], "O53": [9.45, 4.27, 9.84], "O54": [0.45, 5.91, 4.91], "O55": [8.03, 5.49, 7.95], "O56": [7.86, 10.2, 0.2], "O57": [9.86, 1.55, 5.19], "O58": [4.2, 8.91, 6.79], "O59": [9.37, 9.59, 5.44], "O60": [5.9, 2.95, 8.68], "O61": [3.92, 3.08, 0.32], "O62": [7.15, 2.77, 0.35], "O63": [11.04, 4.04, 7.35], "O64": [5.83, 8.32, 4.36], "O65": [7.58, 0.6, 5.98], "O66": [0.3, 1.29, 7.91], "O67": [6.65, 3.17, 6.26], "O68": [9.58, 9.92, 2.47], "O69": [3.78, 6.37, 0.36], "O70": [10.19, 1.86, 0.18], "O71": [6.25, 0.13, 8.1], "O72": [2.97, 10.47, 2.74], "O73": [1.63, 8.0, 1.54], "O74": [8.46, 1.89, 2.61], "O75": [1.28, 3.08, 5.32], "O76": [-0.26, 9.97, 10.75], "O77": [1.03, 9.05, 7.35], "O78": [1.89, 1.07, 10.51], "O79": [2.33, 6.77, 6.89], "O80": [4.07, 2.02, 6.03], "O81": [2.71, 3.54, 7.93], "O82": [0.37, 8.59, 4.12], "O83": [4.63, 8.82, 1.57], "O84": [7.16, 8.22, 7.02], "O85": [6.14, 2.79, 3.45], "O86": [6.78, 7.31, 1.72], "O87": [5.08, 0.62, 0.07], "O88": [1.14, 3.99, 0.0], "O89": [2.34, 0.1, 5.33], "Zn90": [9.83, 5.36, 3.58], "Zn91": [2.28, 2.82, 9.67], "Zn92": [7.39, 9.79, 8.87], "Zn93": [10.49, 3.36, 5.53], "Zn94": [0.44, 1.03, 1.0], "Zn95": [2.74, 4.76, 0.84], "Zn96": [8.29, 6.26, 0.84], "Zn97": [6.44, 6.92, 8.48], "Zn98": [6.34, 9.05, 0.74], "Zn99": [7.48, 4.16, 9.4], "Zn100": [1.2, 10.24, 3.52], "Zn101": [8.39, 1.27, 0.77], "Zn102": [10.22, 1.29, 3.25], "Zn103": [0.48, 7.66, 5.94], "Zn104": [1.86, 7.53, 8.55], "Co105": [6.94, 7.1, 3.56]}}, "gap_in_hse06_ev": 2.7, "gap_in_r2scan_ev": 1.5, "levels": [{"charges": "+1/0", "above_valence_edge_in_hse06_ev": 0.6, "below_conduction_edge_in_hse06_ev": 2.11, "above_valence_edge_in_r2scan_ev": 0.37}, {"charges": "0/−1", "above_valence_edge_in_hse06_ev": 2.13, "below_conduction_edge_in_hse06_ev": 0.57, "above_valence_edge_in_r2scan_ev": 1.62}, {"charges": "−1/−2", "above_valence_edge_in_hse06_ev": null, "below_conduction_edge_in_hse06_ev": null, "notes_on_hse06": ["Here there is no value, as a carrier is spread over the cell at charge −2."]}], "vertical_levels": [{"from_charge": "+1", "to_charge": "0", "above_valence_edge_in_hse06_ev": 1.62, "below_conduction_edge_in_hse06_ev": 1.08}, {"from_charge": "0", "to_charge": "−1", "above_valence_edge_in_hse06_ev": 3.17, "below_conduction_edge_in_hse06_ev": -0.47, "notes_on_hse06": ["Here it lies within the conduction band."]}, {"from_charge": "−1", "to_charge": "0", "above_valence_edge_in_hse06_ev": 1.12, "below_conduction_edge_in_hse06_ev": 1.58}], "u_by_charge_in_hse06_ev": {"0": 1.54}, "states_in_hse06": [{"charge": "+1", "unpaired_electrons": 5, "carriers": "on or beside the defect", "lowest_of_the_charges_tried_at_fermi_levels": "below 0.60 eV", "formation_energy_in_r2scan_ev": 2.22, "correction_included_in_hse06_ev": 0.12, "bonds_of_the_added_Co": "O at 1.73, O at 1.77, O at 1.79, O at 1.84 Å", "atoms_with_most_spin": [{"atom": "Co105", "spin": 3.31}, {"atom": "O64", "spin": 0.49, "from_the_added_atom_angstrom": 1.7, "bonds": "Co at 1.73, Ga at 2.10, In at 2.23 Å"}, {"atom": "O32", "spin": 0.42, "from_the_added_atom_angstrom": 1.8, "bonds": "Co at 1.77, In at 2.11 Å"}, {"atom": "O45", "spin": 0.36, "from_the_added_atom_angstrom": 1.8, "bonds": "Co at 1.79, Ga at 1.87, Zn at 2.26 Å"}], "other_minima": [{"uncorrected_energy_over_this_in_hse06_ev": 0.11, "unpaired_electrons": 3}, {"uncorrected_energy_over_this_in_hse06_ev": 0.56, "unpaired_electrons": 1}], "unpaired_electrons_tried_in_either_method": [1, 3, 5], "starts": {"HSE06": 3, "r²SCAN": 20}, "largest_force_ev_per_angstrom": 0.014, "relaxed_positions_of_atoms_that_moved_over_0.15_angstrom": {"In19": [4.18, 6.86, 5.88], "O32": [6.24, 5.87, 4.44], "O47": [3.38, 7.7, 4.08], "O64": [6.17, 8.58, 4.08], "O66": [0.4, 1.33, 8.01], "O84": [7.11, 8.13, 6.87], "Zn90": [9.92, 5.24, 3.56]}}, {"charge": "0", "unpaired_electrons": 4, "carriers": "on or beside the defect", "lowest_of_the_charges_tried_at_fermi_levels": "above 0.60 eV and below 2.13 eV", "formation_energy_in_r2scan_ev": 2.59, "bonds_of_the_added_Co": "O at 1.82, O at 1.84, O at 1.85, O at 1.90 Å", "atoms_with_most_spin": [{"atom": "Co105", "spin": 3.14}, {"atom": "O32", "spin": 0.25, "from_the_added_atom_angstrom": 1.8, "bonds": "Co at 1.82, In at 2.07, In at 2.35 Å"}, {"atom": "O45", "spin": 0.2, "from_the_added_atom_angstrom": 1.9, "bonds": "Ga at 1.85, Co at 1.85, Zn at 2.12 Å"}, {"atom": "O64", "spin": 0.18, "from_the_added_atom_angstrom": 1.8, "bonds": "Co at 1.84, Ga at 2.02, In at 2.16, In at 2.46 Å"}], "other_minima": [{"uncorrected_energy_over_this_in_hse06_ev": 0.53, "unpaired_electrons": 2}], "unpaired_electrons_tried_in_either_method": [0, 2, 4], "starts": {"HSE06": 3, "r²SCAN": 17}, "largest_force_ev_per_angstrom": 0.035, "relaxed_positions_of_atoms_that_moved_over_0.15_angstrom": {"Ga9": [9.33, 0.4, 6.58], "O66": [0.47, 1.38, 8.06]}}, {"charge": "−1", "unpaired_electrons": 3, "carriers": "on or beside the defect", "lowest_of_the_charges_tried_at_fermi_levels": "above 2.13 eV", "formation_energy_in_r2scan_ev": 4.21, "correction_included_in_hse06_ev": 0.12, "bonds_of_the_added_Co": "O at 1.93, O at 1.94, O at 1.95, O at 1.96 Å", "atoms_with_most_spin": [{"atom": "Co105", "spin": 2.71}], "unpaired_electrons_tried_in_either_method": [1, 3], "starts": {"HSE06": 1, "r²SCAN": 11}, "largest_force_ev_per_angstrom": 0.031, "relaxed_positions_of_atoms_that_moved_over_0.15_angstrom": {"Ga9": [9.32, 0.41, 6.57], "O32": [6.03, 5.65, 4.52], "O64": [5.68, 8.26, 4.5], "O66": [0.46, 1.39, 8.07]}}, {"charge": "−2", "unpaired_electrons": 4, "carriers": "some spread over the cell", "bonds_of_the_added_Co": "O at 1.93, O at 1.94, O at 1.95, O at 1.96 Å", "atoms_with_most_spin": [{"atom": "Co105", "spin": 2.71}], "other_minima": [{"uncorrected_energy_over_this_in_hse06_ev": 0.0, "unpaired_electrons": 2}], "unpaired_electrons_tried_in_either_method": [0, 2, 4], "starts": {"HSE06": 4, "r²SCAN": 14}, "largest_force_ev_per_angstrom": 0.008, "relaxed_positions_of_atoms_that_moved_over_0.15_angstrom": {"O32": [6.03, 5.66, 4.52], "O64": [5.69, 8.27, 4.5]}}]}